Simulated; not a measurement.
{"formula": "WMoS4", "space_group": "P-3m1", "property": "point defect", "of": {"defect": "interstitial S"}, "method": {"name": "r²SCAN+rVV10 supercell at one k-point, searched from several starting structures in PBEsol, corrected for its size, and set against HSE06's band edges", "program": "VASP 6.6.1, with our DFT code for the band edges and the permittivity, and pydefect 0.10.1 for the correction", "known_error": "This sort of defect wasn't checked systematically, but donors' levels deeper than 0.1 eV were 0.4 eV from measured ones on average, and anion vacancies' 0.6 eV; formation energies were 0.5 eV off for Schottky and Frenkel pairs, nearly all in halides, and a like calculation of neutral oxygen vacancies was 0.8 eV off."}, "notes": ["Charges from 0 to −2 were calculated, in a supercell of 108 atoms whose images lie 9.5 Å apart. There, at one mean-value k-point, away from Γ, VASP relaxed nine defect structures with PBEsol, and then, with r²SCAN+rVV10, the best at each charge that the defect held. A relaxation stops, often at its first step in the second functional, once it is predicted to gain under 4 meV more in the first or 8 meV in the second, and that gain is counted. One that runs out of steps may have up to 50 meV left. The size correction (after Kumagai and Oba) uses a static permittivity of 5.6 to 14.0 by axis."], "caution": "Some of these results are doubtful; see the notes after them.", "structure": {"cell": {"a": 3.172, "c": 24.925}, "sites": [["W", "2d", "1/3", "2/3", 0.1253], ["Mo", "2d", "1/3", "2/3", 0.6247], ["S", "2d", "1/3", "2/3", 0.3128], ["S", "2d", "1/3", "2/3", 0.4377], ["S", "2d", "1/3", "2/3", 0.8121], ["S", "2d", "1/3", "2/3", 0.9374]], "relaxed_in": "r²SCAN+rVV10", "starting_structure": "a calculated one from the Alexandria database"}, "values": {"host_band_gap_eV": 1.35, "stable_charges": [0], "further_charges_may_be_stable": true, "transition_levels": [], "formation_energy_with_fermi_level_at_valence_band_top_eV": {"0": 2.65, "-1": 4.82, "-2": 5.72}, "formation_energy_with_fermi_level_in_mid_gap_eV": 2.65, "growth_for_these_energies": {"favours_the_defect": "most", "chemical_potentials_from_elements_at_0_K_eV": {"S": 0.0}, "in_equilibrium_with": ["elemental S"]}, "opposite_growth": {"chemical_potentials_from_elements_at_0_K_eV": {"S": -1.38}, "in_equilibrium_with": ["elemental W", "solid MoS₂ from the Materials Project"], "adds_to_formation_energy_eV": 1.38}}, "ground_state": {"method": "r²SCAN+rVV10", "program": "our DFT code", "energy_above_hull_meV_per_atom": 0, "magnetic_order": "none"}, "notes_on_the_results": {"notes": ["Aligned by the mean electrostatic potential, HSE06's valence-band top lies 0.25 eV below r²SCAN+rVV10's, and its conduction-band bottom 0.09 eV above r²SCAN+rVV10's, whose gap is 1.01 eV with the supercell's settings. These values leave out spin–orbit coupling, which narrows the ground state's gap by 0.02 eV. Unless it is said below, a deep level stays put while those edges move, so its depth changes by that edge's shift.", "The defect is neutral at every Fermi level, with no level in the gap. No negative state was found to be stable in the gap (though the crossing (0/−2) lies only 0.19 eV inside the conduction band).", "At a charge of 0, it has 1 S at 1.87 Å.", "At a charge of −2 it or the atoms near it can rearrange, but the best such structure that was found misses being stable by 0.37 eV where it comes nearest: it has 6 S at 2.62 to 2.68 Å.", "No run was made at a positive charge, since the search stops where PBEsol shows no level of the defect's own for more holes, so such a state isn't ruled out.", "At a charge of −1, where it isn't stable, the last carriers may be the band's own, which only so small a cell holds near the defect. Only its likeliest places were calculated, so a lower one may have been missed. Only the nearest neighbours are listed, so longer bonds may be left out.", "The remaining notes are on the crystal's structure and ground state.", "The crystal's relaxation moved far from the starting structure.", "At its size, the gap in r²SCAN+rVV10 is typically 20 to 40% too narrow, by our tests, and can be under half the real one."]}, "run_times": {"this_property": ["Our DFT code, r²SCAN single point, 2 runs (12 atoms): 4 s (49 k-points) and 21 s (225 k-points) on 4 vCPUs.", "Our DFT code, r²SCAN single point with band energies (12 atoms, 144 k-points, bands at 122 k-points): 8 s on 16 vCPUs (AMD EPYC).", "Our DFT code, r²SCAN single point with band energies, 3 runs (12 atoms, 144 k-points): from 6 s (bands at 21 k-points) to 20 s (bands at 17 k-points) on 4 vCPUs, summing to 34 s.", "Our DFT code, HSE06 single point with band energies (12 atoms, 144 k-points, bands at 1 k-point): 1.9 min on 16 vCPUs (AMD EPYC).", "Our DFT code, HSE06 single point (12 atoms, 144 k-points): 61 s on 16 vCPUs (AMD EPYC).", "Our DFT code, r²SCAN DFPT Γ-point phonons, permittivity and Born charges with their ground state (12 atoms, 144 k-points, further k-points of its own for the field's response): 44 s on 16 vCPUs (AMD EPYC).", "pydefect, finite-size charge corrections, 6 runs: 2 to 4 s each on 4 vCPUs, summing to 16 s.", "Its runs, timed or not, include those on the perfect crystal, and any on an element, but not those behind its hull of competing phases."]}}